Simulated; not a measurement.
{"formula": "NdScO3", "space_group": "Pnma", "property": "relaxed structure and ground state", "method": {"name": "PBE", "program": "VASP 6.6.1", "in_general": "The crystal is relaxed with density functional theory in VASP, a plane-wave PAW code, using PBE, a GGA functional, with spin. DFT starts from a learned potential's guess (PET-MAD or PET-OMat) where that lies near the starting structure, and from the starting structure too where the guess goes far. A few collinear magnetic orders are tried wherever a moment survives, and the relaxation keeps the starting symmetry unless such an order lowers it. All this is at 0 K, for perfectly ordered crystals, without zero-point energy, spin–orbit coupling, a Hubbard U or long-range dispersion forces. VASP gives the energies, forces and stresses, and our own optimiser moves the atoms and the cell, with the stress corrected for the finite cutoff.", "caveats": ["Holding 4f in the core can leave false steps in formation energy against La and Lu, which keep it in the valence. We haven't measured them in PBE. A frozen 4f shell overstates the lanthanides' contraction. In our r²SCAN tests against measured cells, insulators' volumes were typically 2% too large with Pr or Nd and 1 to 2% too small with Dy to Tm, against 0.5% too large with Y, La or Lu.", "Our PAW files hold the 4f electrons of Nd in the core, as those of a trivalent ion, so its 4f moments and levels are left out unless a method treats that shell by name."]}, "notes": ["Nd is calculated as trivalent, with its 4f electrons held in the core, so their moment and levels are left out.", "Holding 4f in the core can leave false steps in formation energy against La and Lu, which keep it in the valence. We haven't measured them in PBE. A frozen 4f shell overstates the lanthanides' contraction. In our r²SCAN tests against measured cells, insulators' volumes were typically 2% too large with Pr or Nd and 1 to 2% too small with Dy to Tm, against 0.5% too large with Y, La or Lu."], "structure": {"cell": {"a": 5.829, "b": 8.077, "c": 5.604}, "sites": [["Nd", "4c", 0.0561, 0.25, 0.4838], ["Sc", "4a", 0, 0, 0], ["O", "4c", 0.4582, 0.25, 0.6106], ["O", "8d", 0.2002, 0.5587, 0.6994]], "relaxed_in": "PBE", "starting_structure": "a measured one from the Crystallography Open Database", "before_relaxation": {"space_group": "Pnma", "cell": {"a": 5.777, "b": 8.007, "c": 5.581}, "sites": [["Nd", "4c", 0.0526, 0.25, 0.4872], ["Sc", "4a", 0, 0, 0], ["O", "4c", 0.4573, 0.25, 0.6056], ["O", "8d", 0.1961, 0.5573, 0.6983]]}}, "values": {"volume_Å3_per_atom": 13.19, "density_g_per_cm3": 5.97, "formation_energy_eV_per_atom": -3.468, "band_gap_eV": 4.35, "least_direct_gap_eV": 4.35, "magnetic_order_without_4f_moments": "none"}, "measured": ["Measured at an unlisted temperature: a = 5.777 Å, b = 8.007 Å and c = 5.581 Å (Liferovich and Mitchell, Journal of Solid State Chemistry 177, 2188, 2004; COD 1532827). The relaxed volume is 2.2% larger. In the measured cell, the relaxed fractional coordinates put every atom within 0.03 Å of its measured place."], "notes_on_the_results": {"notes": ["Relaxed NdScO₃: space group Pnma, 20 atoms in the primitive cell, 13.19 Å³ per atom, 5.97 g/cm³", "Neighbours: Nd has 8 O at 2.34 to 2.90 Å [1 more O at 3.38 Å]. Sc has 6 O (2 at 2.10 and 4 at 2.13 Å) [ScO₆ octahedron]. O1 has 2 Sc at 2.13 Å (143° apart) and 2 Nd at 2.34 and 2.45 Å. O2 has 2 Sc at 2.10 and 2.13 Å (146° apart) and 3 Nd (1 at 2.38, 1 at 2.64 and 1 at 2.90 Å). The shortest Nd–Sc distance is 3.28 Å and Nd–Nd 3.92 Å.", "Formation energy: −3.468 eV per atom, from double hcp Nd (space group P6_3/mmc), hcp Sc (space group P6_3/mmc) and O₂ molecules.", "Magnetism: no moments survive from a start with parallel spins. Nd's 4f moment is left out, since its 4f electrons are held in the core.", "Band gap (PBE): 4.35 eV, direct, at Γ."]}, "run_times": {"this_calculation": ["The learned potential PET-OMat, first guess at the structure, which DFT may not use (20 atoms): 8 s on 4 vCPUs (AMD EPYC).", "VASP, PBE single point, 2 runs (20 atoms): 48 s (24 k-points, spin-polarised, light settings) and 62 s (90 k-points) on 32 vCPUs (Intel Xeon).", "The learned potential PET-OMat, finite-difference Hessian to precondition DFT's relaxation (20 atoms): 12 s on 4 vCPUs (AMD EPYC).", "VASP, PBE relaxation (20 atoms, 24 k-points, 3 steps): 79 s on 32 vCPUs (Intel Xeon).", "VASP, PBE single point with band energies (20 atoms, 36 k-points, bands at 76 k-points): 2.4 min on 32 vCPUs (Intel Xeon).", "Together these used 3.0 vCPU-hours."]}}